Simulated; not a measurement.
{"material": "amorphous Hf₀.₉Ti₀.₁O₂ on SiGe₃", "family": "amorphous insulators on silicon, germanium and other cubic channels", "design": {"channel": "SiGe3", "host": "Hf", "guest": "Ti", "share": 0.1, "nitrogen": 0}, "what": "one periodic stack of amorphous Hf₀.₉Ti₀.₁O₂ and SiGe₃(001), with two interfaces", "formula": "Hf36Ti4Ge64O96Si24", "method": "A stack is periodic, with two abrupt interfaces on SiGe₃(001), and has no native oxide, interlayer, hydrogen or fixed charge. The insulator has just enough extra anions to take the electrons of the faces' cut bonds. The channel is an unstrained, ordered cell of eight atoms, and not a random alloy. The insulator was melted and quenched between the faces by the learned potential PET-MAD, with every mass set to 25 u, under restraints that keep the channel whole, its back bonds free of anions, the anions apart and the film unpolarised. Then r²SCAN relaxed it for up to about eight steps at one k-point, with the channel's inner planes held, and lined up the two sides by the potentials at their atoms. The insulator's edges are medians over 6 cells of the glass alone, which PET-MAD quenched and r²SCAN relaxed. They are from PBE0 with 1/ε∞ of exact exchange, in one snapshot of PET-MAD's zero-point and 300 K vibrations. The channel's edges are HSE06's at r²SCAN's lattice, with the valence edge raised as spin–orbit coupling raises r²SCAN's. The code is our DFT code, but for the channel's lattice and spin–orbit shift and the glass's ε∞, which are VASP's.", "check_against_measurements": {"summary": "This method failed its check, against internal photoemission from one group on 12 channels and photoemission from seven groups on silicon. Between channels, a change in the insulator's conduction edge over the channel's valence edge was 0.68 eV off (root mean square), where 0.5 was allowed and predicting no change gives 0.70. A change of insulator was 0.69 eV off for electrons, against 0.64, and 0.87 for holes, against 0.92. Without silica, both were about twice as far off as predicting no change. Against internal photoemission, the conduction edges of insulators other than silica lay 0.5 eV too low on silicon, on average, and 0.5 eV too high on germanium. Barriers for holes were 0.7 eV too high on average, and Al₂O₃'s and HfO₂'s on silicon 0.9 to 2.3 eV too high. Nine of the alloy channels weren't compared, SiGe among them. The channel's gap, which the barrier for electrons subtracts, is unchecked, as are the density, the permittivity and the bonds.", "properties": {}}, "caveats": ["The potential feels no long-range field, and it sets where the ions near the interface end up, and so the interface's dipole. Melting eight pairs again in r²SCAN moved their mean barriers by up to 0.7 eV, and the standard errors leave that out.", "A stack has a gap if r²SCAN gives it over 0.3 eV at its one k-point. The others are averaged in, and the mean is unsound if they are the majority.", "By our own rule, a cell is partly crystallised if its cations' strongest Bragg peak is over half a perfect crystal's. Glassy ones have 0.15 to 0.4 of it, and some lie between.", "The hybrid's gaps of these glasses can miss those of real films by about 2 eV either way. Silica's is 9.9 eV against a measured 8.9 (Afanas'ev and Stesmans, 2000)."], "this_stack": {"electron_barrier_ev": 1.812, "hole_barrier_ev": 3.195, "r2scan_gap_at_one_k_point_ev": 1.05}, "mean_of_all_stacks": {"electron_barrier_ev": 2.162, "hole_barrier_ev": 2.843, "percent_with_a_gap": 100.0}, "partly_crystallised": false, "strongest_bragg_peak_of_the_cations": 0.259, "mean_atom_of_the_channel_faces": {"bonds_to_insulator_anions": 2.062, "bonds_to_insulator_cations": 0.0, "bonds_along_the_face": 0.0, "share_with_under_four_bonds": 0.0}, "largest_force_left_ev_angstrom": 0.093, "quench_ps": 13.8, "structure_from_learned_potential": {"lattice_angstrom": [[11.229, 0.0, 0.0], [0.0, 11.229, 0.0], [0.0, 0.0, 29.781]], "sites_fractional": [["Ge", 0.0156, 0.0154, 0.4582], ["Ge", 0.2203, 0.2276, 0.481], ["Ge", 0.0136, 0.5141, 0.477], ["Ge", 0.227, 0.7293, 0.466], ["Ge", 0.5062, 0.0316, 0.4702], ["Ge", 0.7327, 0.2305, 0.4607], ["Ge", 0.4921, 0.5064, 0.4696], ["Ge", 0.7183, 0.7242, 0.4656], ["Ge", 0.3609, 0.1326, 0.4251], ["Ge", 0.3655, 0.6194, 0.4199], ["Ge", 0.8695, 0.1213, 0.4152], ["Ge", 0.8726, 0.6133, 0.4247], ["Si", 0.124, 0.3752, 0.4295], ["Si", 0.1295, 0.8728, 0.4187], ["Si", 0.6177, 0.3781, 0.4228], ["Si", 0.6131, 0.8791, 0.4252], ["Si", 0.2512, 0.9997, 0.3766], ["Si", 0.2435, 0.4903, 0.3779], ["Si", 0.7424, 0.9905, 0.3762], ["Si", 0.7453, 0.4958, 0.3775], ["Ge", 0.0033, 0.2558, 0.3777], ["Ge", 0.996, 0.7479, 0.3775], ["Ge", 0.495, 0.2516, 0.3777], ["Ge", 0.4966, 0.7503, 0.3776], ["Ge", 0.1264, 0.1236, 0.3299], ["Ge", 0.3736, 0.3764, 0.3299], ["Ge", 0.1264, 0.6236, 0.3299], ["Ge", 0.3736, 0.8764, 0.3299], ["Ge", 0.6264, 0.1236, 0.3299], ["Ge", 0.8736, 0.3764, 0.3299], ["Ge", 0.6264, 0.6236, 0.3299], ["Ge", 0.8736, 0.8764, 0.3299], ["Ge", 0.0014, 0.9986, 0.2817], ["Ge", 0.2486, 0.2514, 0.2817], ["Ge", 0.0014, 0.4986, 0.2817], ["Ge", 0.2486, 0.7514, 0.2817], ["Ge", 0.5014, 0.9986, 0.2817], ["Ge", 0.7486, 0.2514, 0.2817], ["Ge", 0.5014, 0.4986, 0.2817], ["Ge", 0.7486, 0.7514, 0.2817], ["Ge", 0.3736, 0.1236, 0.2346], ["Ge", 0.3736, 0.6236, 0.2346], ["Ge", 0.8736, 0.1236, 0.2346], ["Ge", 0.8736, 0.6236, 0.2346], ["Si", 0.1264, 0.3764, 0.2346], ["Si", 0.1264, 0.8764, 0.2346], ["Si", 0.6264, 0.3764, 0.2346], ["Si", 0.6264, 0.8764, 0.2346], ["Si", 0.2486, 0.9986, 0.1885], ["Si", 0.2486, 0.4986, 0.1885], ["Si", 0.7486, 0.9986, 0.1885], ["Si", 0.7486, 0.4986, 0.1885], ["Ge", 0.0014, 0.2514, 0.1885], ["Ge", 0.0014, 0.7514, 0.1885], ["Ge", 0.5014, 0.2514, 0.1885], ["Ge", 0.5014, 0.7514, 0.1885], ["Ge", 0.1264, 0.1236, 0.1414], ["Ge", 0.3736, 0.3764, 0.1414], ["Ge", 0.1264, 0.6236, 0.1414], ["Ge", 0.3736, 0.8764, 0.1414], ["Ge", 0.6264, 0.1236, 0.1414], ["Ge", 0.8736, 0.3764, 0.1414], ["Ge", 0.6264, 0.6236, 0.1414], ["Ge", 0.8736, 0.8764, 0.1414], ["Ge", 0.0011, 0.0022, 0.0902], ["Ge", 0.2489, 0.2515, 0.0916], ["Ge", 0.9999, 0.5051, 0.0907], ["Ge", 0.2462, 0.754, 0.0928], ["Ge", 0.5071, 0.0011, 0.0908], ["Ge", 0.7515, 0.247, 0.0904], ["Ge", 0.5069, 0.4997, 0.093], ["Ge", 0.7512, 0.7512, 0.0894], ["Ge", 0.3773, 0.1306, 0.0433], ["Ge", 0.3806, 0.6304, 0.0494], ["Ge", 0.8611, 0.1065, 0.0384], ["Ge", 0.8804, 0.628, 0.0368], ["Si", 0.131, 0.3837, 0.0457], ["Si", 0.1377, 0.888, 0.0432], ["Si", 0.6409, 0.389, 0.0449], ["Si", 0.6519, 0.8975, 0.0432], ["Si", 0.284, 0.9852, 0.9956], ["Si", 0.2601, 0.509, 0.0031], ["Si", 0.7827, 0.9861, 0.9669], ["Si", 0.7831, 0.4725, 0.9918], ["Ge", 0.9894, 0.2634, 0.0012], ["Ge", 0.9982, 0.7906, 0.9904], ["Ge", 0.5195, 0.2589, 0.9998], ["Ge", 0.5005, 0.7789, 0.008], ["O", 0.8188, 0.6132, 0.8546], ["Hf", 0.5928, 0.0709, 0.696], ["O", 0.4417, 0.303, 0.8178], ["O", 0.9507, 0.8667, 0.592], ["O", 0.2549, 0.1991, 0.6422], ["O", 0.5329, 0.8328, 0.5617], ["Hf", 0.8583, 0.1874, 0.6782], ["Hf", 0.7296, 0.0902, 0.7972], ["O", 0.8113, 0.5801, 0.7108], ["O", 0.0814, 0.7892, 0.9361], ["O", 0.6952, 0.4256, 0.6571], ["O", 0.0974, 0.0894, 0.5972], ["O", 0.5883, 0.955, 0.6416], ["O", 0.878, 0.7636, 0.7757], ["Hf", 0.1989, 0.161, 0.7108], ["O", 0.3376, 0.5189, 0.7689], ["Hf", 0.4483, 0.2682, 0.7515], ["O", 0.7265, 0.2972, 0.8979], ["O", 0.8792, 0.3671, 0.9758], ["O", 0.0422, 0.2225, 0.9448], ["O", 0.9367, 0.0198, 0.6747], ["Hf", 0.9022, 0.2452, 0.8967], ["Hf", 0.6256, 0.6726, 0.5617], ["O", 0.6222, 0.6682, 0.7881], ["O", 0.1304, 0.4804, 0.8188], ["O", 0.5321, 0.495, 0.8731], ["O", 0.4662, 0.0511, 0.9063], ["O", 0.8218, 0.2964, 0.7293], ["O", 0.4633, 0.6131, 0.571], ["O", 0.0818, 0.6612, 0.8658], ["O", 0.4766, 0.1523, 0.5983], ["O", 0.6889, 0.9136, 0.7886], ["O", 0.3232, 0.7809, 0.9035], ["O", 0.2842, 0.9405, 0.5854], ["Hf", 0.6318, 0.1435, 0.9204], ["O", 0.2841, 0.5483, 0.8836], ["Hf", 0.164, 0.4396, 0.7526], ["O", 0.4132, 0.8011, 0.6427], ["O", 0.3156, 0.2544, 0.8919], ["O", 0.6607, 0.9548, 0.937], ["Hf", 0.343, 0.4782, 0.5761], ["O", 0.7323, 0.8227, 0.6973], ["Hf", 0.582, 0.3047, 0.6292], ["O", 0.8895, 0.8889, 0.9639], ["O", 0.328, 0.8268, 0.7528], ["O", 0.3405, 0.1212, 0.7505], ["O", 0.043, 0.2313, 0.6784], ["O", 0.1053, 0.2688, 0.7631], ["Hf", 0.7541, 0.445, 0.7501], ["O", 0.501, 0.2227, 0.6862], ["O", 0.1329, 0.6477, 0.7632], ["O", 0.3119, 0.7837, 0.5099], ["O", 0.961, 0.4658, 0.5284], ["O", 0.5472, 0.4345, 0.7417], ["Hf", 0.3033, 0.1117, 0.5857], ["O", 0.9896, 0.8023, 0.6993], ["O", 0.1748, 0.4247, 0.6079], ["Hf", 0.0274, 0.1427, 0.8075], ["Hf", 0.2577, 0.9626, 0.7901], ["Hf", 0.7538, 0.7676, 0.8287], ["O", 0.3425, 0.4323, 0.9689], ["O", 0.9104, 0.4231, 0.8782], ["Hf", 0.5099, 0.8253, 0.7867], ["O", 0.6302, 0.1493, 0.9877], ["O", 0.7485, 0.5409, 0.5747], ["Hf", 0.7189, 0.4712, 0.8818], ["Hf", 0.0354, 0.8541, 0.8749], ["O", 0.0512, 0.0296, 0.8687], ["Hf", 0.5755, 0.0068, 0.577], ["Hf", 0.2859, 0.8081, 0.686], ["Ti", 0.8535, 0.8944, 0.547], ["O", 0.743, 0.0055, 0.5587], ["O", 0.4371, 0.4348, 0.6338], ["Hf", 0.864, 0.9085, 0.7293], ["O", 0.7003, 0.1696, 0.6467], ["Hf", 0.064, 0.9389, 0.637], ["O", 0.1702, 0.8349, 0.8252], ["Hf", 0.3528, 0.7788, 0.5751], ["Hf", 0.4166, 0.5187, 0.6978], ["Hf", 0.971, 0.6516, 0.735], ["Ti", 0.2124, 0.6738, 0.9176], ["Hf", 0.5115, 0.5315, 0.8052], ["O", 0.8233, 0.2877, 0.5024], ["O", 0.4498, 0.0283, 0.5252], ["O", 0.9088, 0.2877, 0.6095], ["O", 0.251, 0.0911, 0.8396], ["O", 0.5421, 0.7335, 0.9532], ["O", 0.6058, 0.6179, 0.4907], ["O", 0.2528, 0.2434, 0.5406], ["O", 0.0692, 0.508, 0.6997], ["O", 0.6293, 0.1267, 0.4825], ["O", 0.2953, 0.3435, 0.7174], ["O", 0.5165, 0.6599, 0.7009], ["Hf", 0.8204, 0.3757, 0.5595], ["O", 0.8182, 0.1015, 0.9313], ["O", 0.8588, 0.1912, 0.8319], ["O", 0.5846, 0.1522, 0.7621], ["O", 0.6522, 0.3217, 0.5698], ["O", 0.6832, 0.4425, 0.8117], ["O", 0.1173, 0.6312, 0.4883], ["O", 0.3946, 0.8943, 0.9815], ["O", 0.2097, 0.9781, 0.6805], ["O", 0.2222, 0.0379, 0.9507], ["O", 0.9509, 0.593, 0.6274], ["O", 0.5152, 0.2927, 0.9378], ["Ti", 0.5848, 0.8019, 0.6758], ["O", 0.0637, 0.2515, 0.8608], ["O", 0.5243, 0.909, 0.7217], ["Hf", 0.1715, 0.1484, 0.9014], ["O", 0.8689, 0.8575, 0.8642], ["Hf", 0.4965, 0.8625, 0.912], ["O", 0.111, 0.1137, 0.4873], ["O", 0.4019, 0.4445, 0.5126], ["O", 0.9179, 0.5065, 0.782], ["O", 0.2753, 0.6151, 0.6814], ["O", 0.936, 0.9324, 0.4981], ["Hf", 0.3937, 0.4078, 0.9067], ["Hf", 0.1236, 0.5876, 0.6377], ["Hf", 0.4295, 0.1349, 0.848], ["O", 0.4321, 0.9695, 0.8152], ["O", 0.1551, 0.7745, 0.6391], ["O", 0.6188, 0.1212, 0.8495], ["O", 0.7244, 0.5223, 0.9462], ["O", 0.7597, 0.7643, 0.523], ["O", 0.6665, 0.7084, 0.6262], ["O", 0.1225, 0.0428, 0.7588], ["O", 0.7585, 0.0677, 0.7208], ["Hf", 0.2329, 0.649, 0.8181], ["O", 0.1877, 0.6057, 0.9726], ["O", 0.2449, 0.625, 0.5828], ["Ti", 0.978, 0.5293, 0.8406], ["Hf", 0.7812, 0.5774, 0.6435], ["Hf", 0.0901, 0.2629, 0.6163], ["O", 0.4107, 0.687, 0.8166], ["O", 0.587, 0.8142, 0.8572], ["O", 0.9032, 0.0245, 0.7815]]}, "structure_after_r2scan": {"lattice_angstrom": [[11.229, 0.0, 0.0], [0.0, 11.229, 0.0], [0.0, 0.0, 29.781]], "sites_fractional": [["Ge", 0.0151, 0.016, 0.4624], ["Ge", 0.2182, 0.2264, 0.4828], ["Ge", 0.0107, 0.5145, 0.4781], ["Ge", 0.2223, 0.7266, 0.4689], ["Ge", 0.5059, 0.0301, 0.4721], ["Ge", 0.7311, 0.2245, 0.4635], ["Ge", 0.4921, 0.5024, 0.4702], ["Ge", 0.7161, 0.7217, 0.4678], ["Ge", 0.3603, 0.1308, 0.427], ["Ge", 0.3636, 0.6195, 0.4221], ["Ge", 0.8694, 0.119, 0.4174], ["Ge", 0.8702, 0.6145, 0.4261], ["Si", 0.1224, 0.3754, 0.4314], ["Si", 0.1277, 0.8736, 0.4218], ["Si", 0.6201, 0.3749, 0.4247], ["Si", 0.6127, 0.8774, 0.4272], ["Si", 0.2496, 0.9982, 0.3773], ["Si", 0.2433, 0.4899, 0.3783], ["Si", 0.7427, 0.9897, 0.3767], ["Si", 0.7452, 0.4951, 0.3778], ["Ge", 0.0031, 0.2542, 0.3783], ["Ge", 0.9961, 0.7489, 0.3782], ["Ge", 0.4949, 0.2508, 0.3783], ["Ge", 0.4962, 0.7494, 0.3781], ["Ge", 0.1264, 0.1236, 0.3299], ["Ge", 0.3736, 0.3764, 0.3299], ["Ge", 0.1264, 0.6236, 0.3299], ["Ge", 0.3736, 0.8764, 0.3299], ["Ge", 0.6264, 0.1236, 0.3299], ["Ge", 0.8736, 0.3764, 0.3299], ["Ge", 0.6264, 0.6236, 0.3299], ["Ge", 0.8736, 0.8764, 0.3299], ["Ge", 0.0014, 0.9986, 0.2817], ["Ge", 0.2486, 0.2514, 0.2817], ["Ge", 0.0014, 0.4986, 0.2817], ["Ge", 0.2486, 0.7514, 0.2817], ["Ge", 0.5014, 0.9986, 0.2817], ["Ge", 0.7486, 0.2514, 0.2817], ["Ge", 0.5014, 0.4986, 0.2817], ["Ge", 0.7486, 0.7514, 0.2817], ["Ge", 0.3736, 0.1236, 0.2346], ["Ge", 0.3736, 0.6236, 0.2346], ["Ge", 0.8736, 0.1236, 0.2346], ["Ge", 0.8736, 0.6236, 0.2346], ["Si", 0.1264, 0.3764, 0.2346], ["Si", 0.1264, 0.8764, 0.2346], ["Si", 0.6264, 0.3764, 0.2346], ["Si", 0.6264, 0.8764, 0.2346], ["Si", 0.2486, 0.9986, 0.1885], ["Si", 0.2486, 0.4986, 0.1885], ["Si", 0.7486, 0.9986, 0.1885], ["Si", 0.7486, 0.4986, 0.1885], ["Ge", 0.0014, 0.2514, 0.1885], ["Ge", 0.0014, 0.7514, 0.1885], ["Ge", 0.5014, 0.2514, 0.1885], ["Ge", 0.5014, 0.7514, 0.1885], ["Ge", 0.1264, 0.1236, 0.1414], ["Ge", 0.3736, 0.3764, 0.1414], ["Ge", 0.1264, 0.6236, 0.1414], ["Ge", 0.3736, 0.8764, 0.1414], ["Ge", 0.6264, 0.1236, 0.1414], ["Ge", 0.8736, 0.3764, 0.1414], ["Ge", 0.6264, 0.6236, 0.1414], ["Ge", 0.8736, 0.8764, 0.1414], ["Ge", 0.0, 0.0023, 0.0914], ["Ge", 0.2486, 0.2506, 0.0932], ["Ge", 0.9995, 0.5044, 0.0914], ["Ge", 0.2465, 0.7515, 0.0941], ["Ge", 0.5059, 0.0015, 0.0917], ["Ge", 0.752, 0.2459, 0.0912], ["Ge", 0.5065, 0.4991, 0.0942], ["Ge", 0.7509, 0.751, 0.0901], ["Ge", 0.3737, 0.1291, 0.0445], ["Ge", 0.3781, 0.6259, 0.0504], ["Ge", 0.8628, 0.1084, 0.0394], ["Ge", 0.8786, 0.6262, 0.0375], ["Si", 0.1304, 0.3807, 0.0474], ["Si", 0.1352, 0.8841, 0.0457], ["Si", 0.6386, 0.3868, 0.0463], ["Si", 0.6479, 0.8951, 0.0436], ["Si", 0.2801, 0.9803, 0.9991], ["Si", 0.259, 0.5029, 0.0054], ["Si", 0.7728, 0.9806, 0.9751], ["Si", 0.7802, 0.4701, 0.994], ["Ge", 0.9898, 0.2619, 0.0042], ["Ge", 0.995, 0.788, 0.9945], ["Ge", 0.52, 0.2522, 0.0034], ["Ge", 0.4962, 0.775, 0.0111], ["O", 0.8172, 0.6027, 0.8576], ["Hf", 0.5909, 0.0583, 0.6986], ["O", 0.4392, 0.2897, 0.8206], ["O", 0.9414, 0.8545, 0.5977], ["O", 0.2544, 0.1855, 0.6453], ["O", 0.5327, 0.8204, 0.5645], ["Hf", 0.8571, 0.1782, 0.6811], ["Hf", 0.7256, 0.0791, 0.7999], ["O", 0.8069, 0.5727, 0.7135], ["O", 0.0727, 0.7827, 0.9396], ["O", 0.6908, 0.414, 0.6656], ["O", 0.0988, 0.0722, 0.6014], ["O", 0.5829, 0.944, 0.6442], ["O", 0.8767, 0.7543, 0.7783], ["Hf", 0.1955, 0.1479, 0.7132], ["O", 0.3318, 0.5102, 0.7742], ["Hf", 0.4449, 0.2563, 0.7541], ["O", 0.7244, 0.2878, 0.9022], ["O", 0.8778, 0.3655, 0.9809], ["O", 0.0392, 0.2181, 0.9479], ["O", 0.9356, 0.0116, 0.6792], ["Hf", 0.8979, 0.2317, 0.8995], ["Hf", 0.6262, 0.6612, 0.5636], ["O", 0.6203, 0.6577, 0.7917], ["O", 0.1275, 0.4692, 0.8224], ["O", 0.5306, 0.4819, 0.8755], ["O", 0.4616, 0.0427, 0.9093], ["O", 0.8201, 0.2832, 0.7338], ["O", 0.4654, 0.5999, 0.5746], ["O", 0.0807, 0.6507, 0.8693], ["O", 0.4772, 0.1446, 0.6019], ["O", 0.6842, 0.9034, 0.7925], ["O", 0.3173, 0.7723, 0.9081], ["O", 0.3043, 0.933, 0.5915], ["Hf", 0.6282, 0.1342, 0.9236], ["O", 0.2823, 0.5385, 0.8873], ["Hf", 0.161, 0.4296, 0.7557], ["O", 0.4127, 0.7831, 0.6463], ["O", 0.3133, 0.2433, 0.8948], ["O", 0.6546, 0.948, 0.9417], ["Hf", 0.3427, 0.4651, 0.5774], ["O", 0.7266, 0.816, 0.7016], ["Hf", 0.5804, 0.2923, 0.6323], ["O", 0.8796, 0.882, 0.9725], ["O", 0.3227, 0.8109, 0.7564], ["O", 0.3348, 0.1108, 0.7545], ["O", 0.0423, 0.222, 0.6811], ["O", 0.1035, 0.2581, 0.7663], ["Hf", 0.7465, 0.4337, 0.7499], ["O", 0.4994, 0.2105, 0.6898], ["O", 0.1253, 0.6362, 0.7671], ["O", 0.3034, 0.7771, 0.5149], ["O", 0.9562, 0.4609, 0.5293], ["O", 0.5401, 0.4238, 0.7448], ["Hf", 0.3059, 0.1033, 0.587], ["O", 0.9879, 0.7937, 0.7017], ["O", 0.1741, 0.4112, 0.6117], ["Hf", 0.0233, 0.133, 0.81], ["Hf", 0.2543, 0.9506, 0.7922], ["Hf", 0.7526, 0.757, 0.8312], ["O", 0.3415, 0.4256, 0.9715], ["O", 0.9071, 0.4101, 0.8798], ["Hf", 0.5074, 0.8126, 0.7888], ["O", 0.6255, 0.1383, 0.9918], ["O", 0.7463, 0.5284, 0.5783], ["Hf", 0.7176, 0.4599, 0.8832], ["Hf", 0.0325, 0.8432, 0.8772], ["O", 0.0458, 0.0193, 0.873], ["Hf", 0.5708, 0.9945, 0.579], ["Hf", 0.2845, 0.7949, 0.6889], ["Ti", 0.8526, 0.8868, 0.5502], ["O", 0.7392, 0.9937, 0.5635], ["O", 0.4355, 0.4228, 0.6363], ["Hf", 0.8618, 0.8994, 0.7322], ["O", 0.6985, 0.1593, 0.6507], ["Hf", 0.0588, 0.9237, 0.6414], ["O", 0.1679, 0.8247, 0.8282], ["Hf", 0.3552, 0.7654, 0.5779], ["Hf", 0.4142, 0.5062, 0.6992], ["Hf", 0.9669, 0.6413, 0.7367], ["Ti", 0.2076, 0.6631, 0.9199], ["Hf", 0.5086, 0.5212, 0.808], ["O", 0.8232, 0.2678, 0.5075], ["O", 0.4474, 0.0222, 0.5273], ["O", 0.9087, 0.2768, 0.6126], ["O", 0.2471, 0.0759, 0.8431], ["O", 0.5369, 0.7278, 0.9565], ["O", 0.6046, 0.6142, 0.4932], ["O", 0.2542, 0.2414, 0.5434], ["O", 0.0674, 0.4984, 0.7027], ["O", 0.6271, 0.1245, 0.4875], ["O", 0.2943, 0.3356, 0.721], ["O", 0.5128, 0.6491, 0.7056], ["Hf", 0.8235, 0.3643, 0.5612], ["O", 0.8122, 0.0942, 0.9374], ["O", 0.8544, 0.1785, 0.8355], ["O", 0.5773, 0.1365, 0.7657], ["O", 0.6552, 0.3147, 0.5747], ["O", 0.6814, 0.4324, 0.8129], ["O", 0.1125, 0.6307, 0.4929], ["O", 0.3904, 0.8897, 0.9862], ["O", 0.2055, 0.9643, 0.6853], ["O", 0.2172, 0.0318, 0.9545], ["O", 0.9491, 0.5797, 0.6321], ["O", 0.5124, 0.2845, 0.9419], ["Ti", 0.5815, 0.7898, 0.6779], ["O", 0.0599, 0.2398, 0.8636], ["O", 0.5175, 0.8974, 0.7244], ["Hf", 0.1682, 0.1389, 0.9037], ["O", 0.8653, 0.8453, 0.8685], ["Hf", 0.4953, 0.8544, 0.9142], ["O", 0.1079, 0.1152, 0.4929], ["O", 0.4049, 0.4394, 0.514], ["O", 0.9141, 0.4951, 0.7839], ["O", 0.2713, 0.6026, 0.6858], ["O", 0.9422, 0.9333, 0.5047], ["Hf", 0.3915, 0.3966, 0.909], ["Hf", 0.123, 0.5736, 0.6401], ["Hf", 0.4261, 0.1213, 0.8499], ["O", 0.4281, 0.9535, 0.8191], ["O", 0.1544, 0.7628, 0.6416], ["O", 0.6162, 0.1112, 0.853], ["O", 0.7225, 0.5149, 0.9475], ["O", 0.7606, 0.7568, 0.5257], ["O", 0.6649, 0.6957, 0.6297], ["O", 0.1174, 0.0311, 0.7622], ["O", 0.7554, 0.0584, 0.7246], ["Hf", 0.2312, 0.6391, 0.8203], ["O", 0.1823, 0.5978, 0.9755], ["O", 0.2475, 0.6111, 0.5868], ["Ti", 0.9742, 0.5173, 0.8421], ["Hf", 0.778, 0.5637, 0.6459], ["Hf", 0.09, 0.2481, 0.6184], ["O", 0.4099, 0.6772, 0.8211], ["O", 0.5884, 0.8017, 0.8614], ["O", 0.8993, 0.0115, 0.7854]]}, "definitions": "The barrier for holes is the channel's valence edge less the insulator's, and that for electrons is the insulator's conduction edge less the channel's. By our own rule, the glass's valence edge passes over one filled level for every 20 anions, which in oxides usually puts it 0.2 to 0.7 eV under the highest, and with nitrogen can put it further. Its conduction edge passes over up to as many empty levels that are spread over fewer than ten atoms.", "run_times": ["r²SCAN and HSE06 on the channel's crystal in our DFT code (8 atoms): 227 s on 16 vCPUs (AMD EPYC).", "melt, quench and vibrations of the glass with PET-MAD, 6 runs (99 atoms): 1,401 to 1,451 s each on 4 vCPUs (AMD EPYC).", "r²SCAN relaxation of the glass in our DFT code, 6 runs (99 atoms): 182 to 562 s each on 16 vCPUs (AMD EPYC).", "levels of the glass in our DFT code, once with HSE06 and twice with dielectric-dependent PBE0, 6 runs (99 atoms): 435 to 839 s each on 16 vCPUs (AMD EPYC, Intel Xeon).", "melt and quench of the insulator on the channel with PET-MAD, 10 runs (224 atoms): 720 to 3,553 s each on 16 vCPUs (AMD EPYC, Intel Xeon).", "r²SCAN relaxation of the stack in our DFT code, 10 runs (224 atoms): 289 to 1,115 s each on 16 vCPUs (AMD EPYC, Intel Xeon)."]}